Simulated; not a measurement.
{"formula": "NaNi4(CO3)3(OH)3·3H2O", "space_group": "P6_3", "property": "refractive index and optical absorption", "method": {"name": "r²SCAN+U+rVV10 by independent particles, moved to HSE06's gap, without excitons, local fields, phonons or spin–orbit coupling", "program": "dft", "known_error": "We have no test on magnets, and in our tests on 54 other crystals with direct gaps over 1.2 eV, it missed the refractive index measured below the gap by 3% on average."}, "notes": ["In a magnet one shift for all transitions is crude, and those within an ion's own shell, which colour many such crystals, are missing.", "The onsets share the error of HSE06's gap. In our tests on 44 magnetic insulators of 3d metals, HSE06 missed the measured gap, mostly an edge of absorption, by 0.7 eV on average, and was usually too wide.", "Coordinates of k are in the reciprocal axes of the conventional cell.", "The remaining notes are on the crystal's structure and ground state.", "In our tests on oxides of divalent Mn or Ni, the gap in r²SCAN with a U was mostly too narrow, by up to 1.8 eV.", "r²SCAN+U+rVV10 can choose the wrong magnetic order, or give one to a crystal that really has none."], "structure": {"cell": {"a": 10.269, "c": 6.051}, "sites": [["Na", "2a", 0, 0, -0.0108], ["Ni", "2b", "1/3", "2/3", 0.2281], ["Ni", "6c", 0.0024, 0.4878, 0.1165], ["H", "6c", 0.0288, 0.2399, 0.2111], ["H", "6c", 0.0825, 0.8044, 0.2358], ["H", "6c", 0.1628, 0.4437, 0.4334], ["C", "6c", 0.2175, 0.7817, 0.8586], ["O", "6c", 0.0859, 0.4216, 0.8578], ["O", "6c", 0.0925, 0.1966, 0.2413], ["O", "6c", 0.139, 0.5187, 0.381], ["O", "6c", 0.1368, 0.7343, 0.6851], ["O", "6c", 0.1823, 0.7019, 0.0369]], "relaxed_in": "r²SCAN+U+rVV10 (U = 2.4 eV on Ni)", "starting_structure": "a calculated one from the Materials Project"}, "values": {"refractive_index_at_long_wavelengths": 1.67, "electronic_permittivity": 2.79, "refractive_index_at_589_nm": 1.69, "refractive_index_at_589_nm_by_polarisation": {"across c": 1.68, "along c": 1.71}, "birefringence_at_long_wavelengths": 0.03, "birefringence_at_589_nm": 0.033, "abbe_number": 50, "onset_of_direct_absorption_at_1_per_μm_eV": 5.39, "onset_above_band_gap_eV": 0.0, "onset_of_direct_absorption_at_10_per_μm_eV": 5.76, "direct_absorption_at_589_nm_per_μm": 0, "efficiency_of_an_ideal_solar_cell_0.5_μm_thick_by_direct_absorption_percent": 0.0}, "measured": ["Measured: refractive index 1.69 (kambaldaite, at 589 nm, along c).", "Measured: refractive index 1.65 (kambaldaite, at 589 nm, in the basal plane)."], "ground_state": {"method": "r²SCAN+U+rVV10", "program": "dft", "energy_above_hull_meV_per_atom": 6, "magnetic_order": "antiferromagnetic"}, "notes_on_the_results": {"notes": ["Every transition is moved up by 1.28 eV, which makes the least direct gap 5.39 eV, as in HSE06. That is also its band gap.", "The transition across r²SCAN+U+rVV10's least direct gap, at a point near k = (0.33, 0.33, 0.13), is weak: its Kane energy 2|p|²/m is 0.03 eV, as a mean over polarisations (0.02 across c and 0.06 along c). That is summed over the 2 transitions within about 0.03 eV of the lowest. The first transition at that point whose mean Kane energy is 1 eV or more lies 2.72 eV higher.", "Up to 12 eV, the mean ε₂, smoothed by 0.1 eV, has a peak of 2.2 at 8.8 eV."]}, "run_times": {"this_property": ["HSE06 single point with band energies (64 atoms, 12 k-points, bands at 4 k-points, spin-polarised): 95 s on 32 vCPUs (AMD EPYC).", "r²SCAN+U+rVV10 single point with independent-particle optics (64 atoms, 96 k-points, 375 bands, k·p interpolation between the k-points, spin-polarised): 4.8 min on 16 vCPUs (Intel Xeon).", "r²SCAN+U+rVV10 single point with independent-particle optics (64 atoms, 96 k-points, 1 k-point for the optics, 133 empty bands, spin-polarised): 4.1 min on 16 vCPUs (AMD EPYC).", "Together these used 3.2 vCPU-hours."]}}